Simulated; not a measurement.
{"formula": "BaSnGe3O9", "space_group": "P-6c2", "property": "surface energy and band edges", "of": {"face": "(1 0 -1 2)", "terminations": ["O, with 2 O at 0.31 Å beneath it as cut", "O, with Ge at 0.26 Å beneath it as cut"]}, "method": {"name": "r²SCAN on a slab, with HSE06 for the band edges that are marked so", "program": "dft", "known_error": "We haven't tested such a face's values against measurement."}, "notes": ["The cut breaks 3.7 Ge–O (1.73 Å), 1.8 Ba–O (2.80 Å) and 1.8 Sn–O (2.05 Å) bonds per nm², besides 5.5 Ba–O (3.54 Å) contacts, for the two new faces together.", "The slab's two sides differ, so its energy and stress are their means, and any pair of numbers is in the order of the terminations.", "The slab is bare and stoichiometric. A learned potential (PET-OMat) chose its cut and starting positions, from which r²SCAN relaxed it, with its middle held. A reconstruction may have been missed.", "The values leave out spin–orbit coupling.", "The remaining notes are on the crystal's structure and ground state.", "The gap in r²SCAN is typically 20 to 30% too narrow, by our tests."], "caution": "Some of these results are doubtful; see the notes after them.", "values": {"mean_surface_energy_J_per_m2": 1.28, "ionisation_energy_eV": null, "electron_affinity_eV": null, "mean_tensile_surface_stress_averaged_over_directions_N_per_m": 0.3, "outer_atoms_move_out_from_slab_middle_A": [{"O": 0.03}, {"O": 0.34}]}, "structure": {"cell": {"a": 6.927, "c": 10.302}, "sites": [["Ba", "2a", 0, 0, 0], ["Sn", "2c", "1/3", "2/3", 0], ["Ge", "6k", 0.4453, 0.0389, 0.25], ["O", "6k", 0.3979, 0.268, 0.25], ["O", "12l", 0.0989, 0.4092, 0.1091]], "relaxed_in": "r²SCAN", "starting_structure": "a measured one from the Crystallography Open Database", "slab": {"atoms": 140, "thickness_A": 19.5, "surface_cell": {"a": 6.93, "b": 15.81, "gamma": 90.0}}}, "ground_state": {"method": "r²SCAN", "program": "dft", "energy_above_hull_meV_per_atom": 7, "magnetic_order": "none"}, "notes_on_the_results": {"notes": ["Once relaxed, the slab seems to have an electric field inside, which tilts its levels from one face to the other. So its levels are unreliable, and aren't given as values.", "Relaxing forms new Ge–O bonds of 1.80 Å in place of severed ones.", "It moves O atoms by up to 1.8 Å, so the values are of a face that has rearranged, and may no longer end as it was cut.", "The slab has a gap of at most 0.2 eV, because its faces have states of their own or charge passes between them. Moments or a larger reconstruction could widen the gap and lower the energy.", "Another cut of this face, which the learned potential puts about as low or lower, wasn't calculated to the end or failed a check."]}, "run_times": {"this_property": ["The learned potential PET-OMat, first guess at the structure, which DFT may not use (28 atoms): 12 s on 4 vCPUs (Intel Xeon).", "The learned potential PET-OMat, screening and relaxations of candidate slabs, 4 runs: from 3.8 min (at most 128 atoms, 1 face) to 16 min (at most 128 atoms, 9 faces) on 16 vCPUs (AMD EPYC), summing to 37 min.", "r²SCAN relaxation in a fixed cell, 8 runs (cell with vacuum): from 99 s (84 atoms, 6 k-points, 8 steps) to 14 min (168 atoms, 12 k-points, 9 steps) on 16 vCPUs (AMD EPYC), summing to 42 min.", "r²SCAN single point, 6 runs: from 33 s (28 atoms, 36 k-points) to 4.9 min (28 atoms, 528 k-points) on 4 vCPUs, summing to 11 min.", "r²SCAN single point, 17 runs: from 21 s (56 atoms, 20 k-points) to 14 min (168 atoms, 24 k-points, cell with vacuum) on 16 vCPUs (AMD EPYC), summing to 72 min.", "r²SCAN single point with band energies, 3 runs (cell with vacuum): from 5.5 min (168 atoms, 4 k-points, bands at 12 k-points) to 18 min (168 atoms, 24 k-points, bands at 14 k-points) on 16 vCPUs (AMD EPYC), summing to 33 min.", "r²SCAN single point with band energies (28 atoms, 18 k-points, bands at 1 k-point): 18 s on 4 vCPUs (AMD EPYC).", "HSE06 single point with band energies (28 atoms, 18 k-points, bands at 1 k-point): 37 s on 16 vCPUs (AMD EPYC).", "HSE06 single point (84 atoms, 6 k-points, cell with vacuum): 9.7 min on 16 vCPUs (AMD EPYC).", "Together these used 53 vCPU-hours.", "These runs were for 5 cuts of its faces together."]}}